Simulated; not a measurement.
{"formula": "Cu(NH3)5F2·NH3", "space_group": "P2_1", "property": "refractive index and optical absorption", "method": {"name": "r²SCAN+rVV10 by independent particles, moved to HSE06's gap, without excitons, local fields, phonons or spin–orbit coupling", "program": "dft", "known_error": "We have no test on magnets, and in our tests on 54 other crystals with direct gaps over 1.2 eV, it missed the refractive index measured below the gap by 3% on average."}, "notes": ["The onsets share the error of HSE06's gap. In our tests on 44 magnetic insulators of 3d metals, HSE06 missed the measured gap, mostly an edge of absorption, by 0.7 eV on average, and was usually too wide.", "Coordinates of k are in the reciprocal axes of the conventional cell.", "The remaining notes are on the crystal's structure and ground state.", "Without a U, the gap in r²SCAN+rVV10 of a compound with moments on an open d shell can be several times too narrow.", "r²SCAN+rVV10 can choose the wrong magnetic order, or give one to a crystal that really has none."], "caution": "Some of these results are doubtful; see the notes after them.", "values": {"refractive_index_at_long_wavelengths": 1.52, "electronic_permittivity": 2.31, "refractive_index_at_589_nm": 1.53, "refractive_index_at_589_nm_by_polarisation": {"along b": 1.53, "at 27° from a": 1.53, "at 48° from c": 1.54}, "birefringence_at_long_wavelengths": 0.012, "birefringence_at_589_nm": 0.013, "abbe_number": 57, "onset_of_direct_absorption_at_1_per_μm_eV": 4.12, "onset_above_band_gap_eV": 0.02, "onset_of_direct_absorption_at_10_per_μm_eV": 5.02, "direct_absorption_at_589_nm_per_μm": 0, "efficiency_of_an_ideal_solar_cell_0.5_μm_thick_by_direct_absorption_percent": 0.0}, "structure": {"cell": {"a": 7.165, "b": 5.977, "c": 9.902, "beta": 111.36}, "sites": [["Cu", "2a", 0.1286, -0.0099, 0.2931], ["N", "2a", 0.0354, 0.7227, 0.649], ["N", "2a", 0.0768, 0.4822, 0.9099], ["N", "2a", 0.1866, 0.6606, 0.2738], ["N", "2a", 0.3411, -0.0041, 0.494], ["N", "2a", 0.35, 0.1524, 0.2075], ["N", "2a", 0.473, 0.1766, 0.8436], ["H", "2a", -0.0017, 0.9474, 0.0219], ["H", "2a", 0.0545, 0.3205, 0.4337], ["H", "2a", 0.0642, 0.5794, 0.203], ["H", "2a", 0.1098, 0.8196, 0.7375], ["H", "2a", 0.1405, 0.6377, 0.9349], ["H", "2a", 0.1358, 0.6365, 0.6164], ["H", "2a", 0.1853, 0.3652, 0.9243], ["H", "2a", 0.2287, 0.58, 0.3716], ["H", "2a", 0.3015, 0.6473, 0.2355], ["H", "2a", 0.3248, 0.8755, 0.5611], ["H", "2a", 0.3133, 0.0859, 0.1059], ["H", "2a", 0.342, 0.1494, 0.5401], ["H", "2a", 0.3677, 0.3199, 0.1989], ["H", "2a", 0.3761, 0.0824, 0.8745], ["H", "2a", 0.3892, 0.2815, 0.7633], ["H", "2a", 0.4448, 0.7727, 0.0703], ["H", "2a", 0.4766, 0.9726, 0.4825], ["H", "2a", 0.4863, 0.0906, 0.2719], ["F", "2a", 0.1785, 0.9417, 0.9263], ["F", "2a", 0.2993, 0.4605, 0.5636]], "relaxed_in": "r²SCAN+rVV10", "starting_structure": "a calculated one from the Materials Cloud three-dimensional crystals database, as copied in the data set Massive Atomic Diversity"}, "ground_state": {"method": "r²SCAN+rVV10", "program": "dft", "energy_above_hull_meV_per_atom": 15, "magnetic_order": "antiferromagnetic", "kind_of_order_is_decided_in_this_method": false}, "notes_on_the_results": {"notes": ["Every transition is moved up by 2.22 eV, which makes the least direct gap 4.12 eV, as in HSE06. The band gap in HSE06 is 4.09 eV, and without phonons nothing is absorbed between the two. The calculated cell is nearly 2 copies of a smaller one, whose bands it folds together, so the least direct gap here may be an indirect gap of that smaller cell.", "The transition across r²SCAN+rVV10's least direct gap, at the zone-boundary point k = (0, 0, 0.5) in this cell's folded zone, is weak: its Kane energy 2|p|²/m is 0.02 eV, as a mean over polarisations. No transition at that point up to 3.0 eV higher has a mean Kane energy of 1 eV.", "Up to 11 eV, the mean ε₂, smoothed by 0.1 eV, has peaks of 0.25 at 5.0 eV, 0.18 at 5.9 eV, 1.2 at 6.9 eV and 1.6 at 7.5 eV.", "The shift exceeds the gap that it corrects, so the strength of the absorption near the edge is uncertain. Where that absorption is strong, the index is uncertain too, even at long wavelengths. In a magnet one shift for all transitions is crude, and those within an ion's own shell, which colour many such crystals, are missing.", "The remaining notes are on the crystal's structure and ground state.", "The magnetic order is undecided, since the lowest states are too close to rank with confidence.", "The gap depends on the order: in r²SCAN+rVV10 and on the same k-points, another state, with a net moment of 1.0 μB per formula unit, has a gap that is 0.15 eV narrower."]}, "run_times": {"this_property": ["HSE06 single point with band energies (54 atoms, 24 k-points, bands at 5 k-points, spin-polarised): 86 s on 16 vCPUs (AMD EPYC).", "r²SCAN+rVV10 single point with independent-particle optics (54 atoms, 96 k-points, 192 bands, k·p interpolation between the k-points, spin-polarised): 3.0 min on 16 vCPUs (AMD EPYC).", "r²SCAN+rVV10 single point with independent-particle optics (54 atoms, 96 k-points, 1 k-point for the optics, 66 empty bands, spin-polarised): 2.6 min on 16 vCPUs (AMD EPYC).", "Together these used 1.9 vCPU-hours."]}}